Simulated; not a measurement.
{"material": "amorphous SiO₂/largely crystalline HfO₂ with an oxide layer of 50% In and 50% U", "family": "dipole layers between amorphous silica and largely crystalline hafnia", "design": {"dopant": "U", "codopant": "In", "share": 50}, "added_cations_1e14_per_cm2": {"In": 3.63, "U": 3.63}, "method": "Learned potentials made this structure. NEP89 quenched the two films, and PET-MAD relaxed them, and then, with every mass set to 25 u, melted the middle of the stack at 5000 K, held it at 3200 K for 4.5 ps, cooled it to 1400 K in 9 ps and then to 100 K, and relaxed it. r²SCAN at 500 eV (PAW, Γ point, dipole correction) then relaxed it for up to 12 steps, towards 0.12 eV/Å. Atoms tagged 0 stayed where the potentials put them, and those tagged 2 moved as one body. The undoped stacks' and crystalline oxides' values were calculated beforehand in the DFT code, with the same PAW files. A threshold shift is the vacuum step of a blank, which is the same stack with a layer of HfO₂, less this stack's.", "check_against_measurements": "This method missed its check: for six elements, differences between mean shifts were 0.32 V off, where 0.25 was allowed and predicting no change gives 0.44. That supports a large change's direction, and not its size. The other quantities are unchecked. No measured shift was compared for In. No measured shift was compared for U.", "limits": "There is no silicon channel, gate metal or fixed charge, and the layer was put at the interface by hand. The potentials have no explicit long-range electrostatics. PET-MAD's energies favour large dipoles more than r²SCAN's do, so it probably exaggerates differences between layers. The slab's free faces can set its gap. The melt's height is fixed by an assumed volume for each oxide, which the added thickness mostly repeats.", "note": "This is one small glass. Its step scatters from glass to glass by 0.6 to 1.2 V, depending on the layer, so only the mean of many is a prediction. A state's shares are as the DFT code divides it among the atoms, and another division would give other shares.", "zero_of_the_shifts": "The blank only adds HfO₂ to HfO₂, which should shift nothing, yet its vacuum step lies 0.26 ± 0.05 V from that of the stack with no layer, for an unknown cause. So the zero of these shifts is unsure by about that much, and those from the blank were mostly more negative than the measured ones. This layer's mean shift is negative from the blank and positive from the stack with no layer, so the calculation doesn't show which way it moves a threshold.", "threshold_shift_of_all_cells_V": {"mean": -0.14, "standard_error": 0.062, "cells": 125, "mean_from_the_stack_with_no_layer": 0.115}, "r2SCAN": {"vacuum_step_hafnia_less_silica_eV": -1.206, "slab_gap_eV": 1.452, "highest_filled_state_shares": {"Si": 0.0, "O": 0.96, "Hf": 0.04, "U": 0.0, "In": 0.0}, "lowest_empty_state_shares": {"Si": 0.01, "O": 0.12, "Hf": 0.0, "U": 0.87, "In": 0.0}, "threshold_shift_V": -0.187, "largest_force_left_eV_per_angstrom": 0.133, "dopants": {"In": {"effective_coordination_number": 4.53, "oxygen_bond_angstrom": 2.109, "share_of_its_oxygens_on_Si": 0.19, "share_of_its_oxygens_on_Hf": 0.69}, "U": {"effective_coordination_number": 4.42, "oxygen_bond_angstrom": 1.996, "share_of_its_oxygens_on_Si": 0.42, "share_of_its_oxygens_on_Hf": 0.37}}, "Si_O_Si_bridges": 39, "oxygens_on_one_Si": 18, "O_O_bonds": 0}, "structure_from_the_learned_potentials": {"cell_angstrom": [10.5, 10.5, 30.0], "elements": "Si O O O O O O O O O Si Si O Si O O O O O Si O O Si Si Si O O Si O O O O O Si Si Si Si O O O Si O Si O O Si O Si O O O O O O O Si Si O O Si O Si Si O O Si O O O O O Si Hf Hf O Hf Hf O O O Hf O Hf O O O O O O O O O O O Hf Hf O O O O O O O O O O O Hf O O O Hf O Hf Hf O Hf O O Hf O Hf Hf O O Hf O O Hf O O Hf Hf O Hf O O O Hf O Hf O O Hf U O O O U O In O O O O O O O In O O O In O O O U U In O", "tags": "01001000000011111010000110011010001111010101011010101011001001100001111011121212221222222221112211222112122112121211121212221112211121211112122111111111111111111111111111", "positions_angstrom": [[1.001, 0.464, 6.354], [1.288, 9.676, 10.179], [0.733, 9.462, 5.728], [10.414, 1.648, 6.013], [8.468, 1.669, 15.704], [9.079, 9.995, 8.692], [3.467, 5.588, 7.566], [7.79, 6.24, 5.366], [2.524, 7.428, 5.741], [0.857, 7.606, 7.679], [3.625, 1.691, 6.818], [9.263, 5.832, 5.949], [8.786, 9.996, 12.631], [7.169, 6.212, 13.123], [3.04, 2.491, 14.609], [10.234, 3.867, 15.629], [6.322, 5.551, 11.944], [1.061, 4.887, 7.916], [0.968, 9.923, 15.379], [0.24, 6.236, 8.309], [2.949, 3.075, 7.305], [9.174, 3.035, 8.046], [0.988, 7.881, 6.077], [6.282, 5.463, 10.334], [4.043, 3.365, 10.569], [4.939, 6.402, 5.418], [7.831, 2.153, 5.988], [0.345, 8.464, 15.11], [0.228, 6.323, 9.897], [4.55, 7.909, 7.498], [4.708, 1.91, 10.241], [6.599, 3.22, 8.046], [0.977, 0.293, 7.96], [2.572, 4.368, 8.179], [9.378, 2.34, 11.127], [0.11, 0.008, 9.318], [2.703, 9.822, 11.029], [7.584, 9.002, 10.541], [10.41, 6.859, 5.356], [7.277, 7.814, 12.893], [3.802, 6.824, 6.533], [7.964, 2.358, 10.275], [9.294, 2.764, 6.422], [7.682, 4.874, 9.724], [5.089, 1.95, 6.15], [8.344, 8.638, 11.943], [2.728, 3.854, 9.718], [7.906, 3.385, 9.023], [3.707, 3.516, 12.171], [3.947, 0.714, 8.051], [3.72, 6.741, 13.939], [9.305, 6.053, 7.573], [10.276, 1.203, 10.369], [6.349, 5.993, 7.528], [2.706, 0.618, 11.988], [9.926, 4.158, 19.532], [7.565, 9.588, 9.022], [6.233, 4.165, 5.591], [1.166, 7.751, 13.884], [6.339, 5.727, 5.921], [6.504, 0.295, 8.796], [4.899, 0.558, 9.332], [2.514, 7.366, 13.032], [2.498, 0.951, 5.906], [7.126, 8.416, 8.003], [6.422, 2.822, 6.459], [9.533, 4.225, 5.697], [2.087, 6.027, 12.202], [5.827, 6.925, 9.787], [5.119, 4.422, 10.05], [4.131, 9.87, 10.161], [5.906, 7.376, 8.233], [5.31, 3.236, 20.535], [8.549, 1.055, 20.699], [3.73, 9.992, 15.149], [8.767, 7.082, 24.215], [7.246, 9.126, 19.019], [1.763, 8.336, 22.631], [4.035, 2.077, 19.529], [1.766, 0.362, 22.825], [3.516, 9.748, 23.114], [5.265, 8.336, 22.633], [10.19, 6.574, 17.876], [0.019, 5.932, 24.638], [3.516, 3.125, 24.586], [8.766, 5.61, 22.829], [0.016, 8.372, 24.587], [5.264, 3.086, 22.629], [7.012, 3.124, 24.585], [7.015, 8.374, 24.59], [3.517, 0.685, 24.639], [5.913, 1.772, 17.146], [5.543, 4.008, 18.61], [5.39, 9.741, 18.53], [3.516, 4.497, 23.114], [0.016, 9.747, 23.117], [3.646, 4.482, 21.016], [9.565, 7.548, 11.777], [0.016, 3.124, 24.583], [7.015, 0.685, 24.644], [1.766, 3.087, 22.629], [8.588, 7.788, 18.124], [0.367, 4.424, 20.843], [3.516, 5.934, 24.641], [8.408, 0.375, 18.825], [8.765, 8.336, 22.633], [5.268, 0.361, 22.825], [2.456, 9.55, 16.637], [3.374, 9.73, 20.977], [5.265, 5.611, 22.826], [6.531, 4.885, 20.803], [7.015, 9.747, 23.119], [3.449, 7.803, 16.739], [1.767, 7.082, 24.213], [7.845, 1.946, 17.541], [3.328, 0.91, 17.318], [1.614, 8.662, 20.463], [8.765, 0.36, 22.83], [6.607, 6.015, 14.622], [5.266, 1.832, 24.213], [6.483, 7.281, 19.657], [8.766, 1.832, 24.214], [5.265, 7.082, 24.215], [7.014, 5.935, 24.639], [0.559, 4.319, 13.122], [3.815, 0.16, 19.232], [9.302, 2.673, 19.426], [0.016, 0.685, 24.64], [1.767, 1.834, 24.212], [2.122, 9.586, 18.707], [3.12, 6.996, 20.377], [2.11, 5.252, 19.864], [7.014, 4.498, 23.114], [8.928, 6.143, 16.179], [0.017, 4.498, 23.113], [7.854, 3.903, 17.271], [7.328, 9.87, 20.916], [10.054, 3.804, 10.813], [6.969, 5.422, 18.754], [1.768, 5.612, 22.822], [4.619, 6.575, 15.794], [3.512, 8.375, 24.584], [8.765, 3.086, 22.63], [4.134, 3.091, 17.415], [8.606, 3.887, 14.972], [9.252, 8.47, 14.866], [2.942, 4.329, 18.357], [4.345, 4.52, 15.924], [7.633, 7.675, 15.945], [7.023, 3.438, 14.274], [5.523, 10.418, 16.142], [0.825, 7.042, 19.48], [1.904, 5.189, 15.214], [0.056, 9.819, 20.982], [8.637, 5.468, 13.168], [0.444, 4.685, 18.353], [5.828, 8.296, 15.356], [0.696, 7.739, 16.556], [5.046, 6.853, 20.997], [2.917, 8.521, 12.003], [9.06, 2.285, 12.713], [7.359, 9.594, 16.845], [3.878, 0.842, 13.6], [6.246, 6.493, 17.151], [6.884, 2.014, 20.562], [5.901, 0.698, 14.153], [10.428, 5.603, 11.809], [2.762, 4.327, 13.893], [7.888, 0.915, 13.738], [8.863, 5.396, 19.359]]}, "structure_after_r2SCAN": {"cell_angstrom": [10.5, 10.5, 30.0], "elements": "Si O O O O O O O O O Si Si O Si O O O O O Si O O Si Si Si O O Si O O O O O Si Si Si Si O O O Si O Si O O Si O Si O O O O O O O Si Si O O Si O Si Si O O Si O O O O O Si Hf Hf O Hf Hf O O O Hf O Hf O O O O O O O O O O O Hf Hf O O O O O O O O O O O Hf O O O Hf O Hf Hf O Hf O O Hf O Hf Hf O O Hf O O Hf O O Hf Hf O Hf O O O Hf O Hf O O Hf U O O O U O In O O O O O O O In O O O In O O O U U In O", "tags": "01001000000011111010000110011010001111010101011010101011001001100001111011121212221222222221112211222112122112121211121212221112211121211112122111111111111111111111111111", "positions_angstrom": [[1.001, 0.464, 6.354], [1.255, 9.625, 10.138], [0.733, 9.462, 5.728], [10.414, 1.648, 6.013], [8.588, 1.608, 15.616], [9.079, 9.995, 8.692], [3.467, 5.588, 7.566], [7.79, 6.24, 5.366], [2.524, 7.428, 5.741], [0.857, 7.606, 7.679], [3.625, 1.691, 6.818], [9.263, 5.832, 5.949], [8.695, 10.027, 12.558], [7.145, 6.136, 13.005], [3.052, 2.474, 14.628], [10.599, 3.512, 15.605], [6.253, 5.468, 11.884], [1.061, 4.887, 7.916], [1.047, 9.926, 14.975], [0.24, 6.236, 8.309], [2.949, 3.075, 7.305], [9.174, 3.035, 8.046], [0.988, 7.881, 6.077], [6.241, 5.429, 10.274], [4.027, 3.334, 10.556], [4.939, 6.402, 5.418], [7.831, 2.153, 5.988], [0.384, 8.476, 14.823], [0.237, 6.342, 9.897], [4.55, 7.909, 7.498], [4.72, 1.887, 10.245], [6.599, 3.22, 8.046], [0.977, 0.293, 7.96], [2.572, 4.368, 8.179], [9.478, 2.376, 11.099], [0.108, 0.002, 9.298], [2.689, 9.802, 10.941], [7.523, 8.978, 10.516], [10.41, 6.859, 5.356], [7.269, 7.749, 12.821], [3.802, 6.824, 6.533], [8.026, 2.4, 10.309], [9.294, 2.764, 6.422], [7.67, 4.879, 9.698], [5.089, 1.95, 6.15], [8.298, 8.647, 11.904], [2.71, 3.825, 9.715], [7.906, 3.385, 9.023], [3.715, 3.427, 12.171], [3.947, 0.714, 8.051], [3.752, 6.692, 13.774], [9.305, 6.053, 7.573], [10.337, 1.243, 10.308], [6.349, 5.993, 7.528], [2.638, 0.607, 11.883], [10.193, 4.101, 19.207], [7.565, 9.588, 9.022], [6.233, 4.165, 5.591], [1.147, 7.612, 13.644], [6.339, 5.727, 5.921], [6.504, 0.295, 8.796], [4.907, 0.548, 9.318], [2.562, 7.301, 12.852], [2.498, 0.951, 5.906], [7.126, 8.416, 8.003], [6.422, 2.822, 6.459], [9.533, 4.225, 5.697], [2.136, 5.943, 12.041], [5.798, 6.909, 9.778], [5.087, 4.384, 9.981], [4.138, 9.846, 10.117], [5.906, 7.376, 8.233], [5.625, 3.164, 20.12], [8.986, 0.88, 20.25], [3.775, 9.933, 14.846], [8.985, 7.124, 23.814], [7.393, 9.072, 18.709], [1.981, 8.379, 22.23], [4.182, 2.107, 19.209], [1.984, 0.404, 22.425], [3.734, 9.791, 22.714], [5.484, 8.379, 22.232], [10.345, 6.512, 17.555], [0.237, 5.975, 24.238], [3.734, 3.168, 24.185], [8.984, 5.652, 22.428], [0.234, 8.414, 24.187], [5.482, 3.128, 22.228], [7.23, 3.167, 24.184], [7.233, 8.417, 24.189], [3.735, 0.728, 24.238], [6.0, 1.754, 16.848], [5.724, 4.026, 18.246], [5.554, 9.747, 18.24], [3.734, 4.54, 22.714], [0.234, 9.789, 22.716], [3.947, 4.63, 20.596], [9.55, 7.602, 11.704], [0.234, 3.166, 24.183], [7.233, 0.727, 24.243], [1.984, 3.129, 22.229], [8.639, 7.607, 17.819], [0.63, 4.458, 20.491], [3.735, 5.977, 24.241], [8.724, 0.194, 18.419], [8.983, 8.379, 22.232], [5.486, 0.403, 22.424], [2.485, 9.551, 16.32], [3.552, 9.734, 20.592], [5.483, 5.654, 22.425], [6.853, 4.76, 20.472], [7.233, 9.79, 22.718], [3.498, 7.83, 16.55], [1.985, 7.124, 23.812], [7.873, 1.94, 17.486], [3.481, 0.893, 16.979], [1.781, 8.692, 20.071], [8.983, 0.403, 22.429], [6.569, 5.966, 14.484], [5.484, 1.874, 23.812], [6.663, 7.248, 19.43], [8.984, 1.875, 23.814], [5.483, 7.124, 23.814], [7.232, 5.978, 24.238], [0.54, 4.419, 13.206], [3.962, 0.198, 18.88], [9.702, 2.57, 19.147], [0.234, 0.727, 24.239], [1.985, 1.876, 23.812], [2.213, 9.686, 18.388], [3.247, 7.098, 19.925], [2.328, 5.287, 19.49], [7.232, 4.54, 22.713], [9.12, 6.056, 15.844], [0.235, 4.54, 22.713], [8.117, 3.857, 17.077], [7.527, 9.918, 20.549], [10.121, 3.866, 10.828], [7.193, 5.407, 18.5], [1.987, 5.654, 22.422], [4.678, 6.601, 15.625], [3.73, 8.418, 24.184], [8.983, 3.129, 22.23], [4.27, 3.045, 17.067], [9.001, 3.731, 14.88], [9.294, 8.46, 14.611], [3.147, 4.367, 17.979], [4.41, 4.495, 15.543], [7.718, 7.593, 15.686], [7.358, 3.456, 14.2], [5.574, 10.37, 15.885], [0.95, 7.092, 19.128], [1.992, 5.305, 15.189], [0.178, 9.983, 20.559], [8.644, 5.471, 12.979], [0.677, 4.678, 18.018], [5.856, 8.273, 15.158], [0.772, 7.838, 16.297], [5.118, 6.871, 20.641], [2.936, 8.481, 11.868], [9.268, 2.247, 12.696], [7.468, 9.482, 16.545], [3.891, 0.917, 13.411], [6.323, 6.477, 16.933], [7.197, 1.981, 19.665], [5.906, 0.784, 13.956], [10.457, 5.69, 11.814], [2.788, 4.312, 13.912], [7.908, 0.999, 13.668], [9.108, 5.32, 19.054]]}, "run_times": ["melt and quench of 2 cells with the learned potential PET-MAD, 64 runs (170 atoms): 2,720 to 5,560 s each on 4 vCPUs (AMD EPYC, Intel Xeon).", "r²SCAN relaxation, 128 runs (170 atoms): 458 to 3,159 s each on 16 vCPUs (AMD EPYC, Intel Xeon).", "HSE06 single point, 4 runs (170 atoms): 828 to 1,350 s each on 16 vCPUs (AMD EPYC, Intel Xeon)."]}